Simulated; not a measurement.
{"formula": "C11H8Br3HgN3O", "space_group": "C2/m", "property": "band gap", "method": {"name": "HSE06, without phonons or spin–orbit coupling, but for the values that name the coupling", "program": "dft", "known_error": ""}, "notes": ["The change that spin–orbit coupling makes to the gap is from HSE06 made self-consistent with it.", "Coordinates of k are in the reciprocal axes of the conventional cell."], "values": {"band_gap_eV": 2.81, "gap_type": "indirect, but nearly direct", "valence_top_at": "zone-boundary point k = (1, 0, −0.5)", "conduction_bottom_at": "Γ", "least_direct_gap_eV": 2.83, "least_direct_gap_at": "Γ", "band_gap_with_spin_orbit_eV": 2.83, "least_direct_gap_with_spin_orbit_eV": 2.85}, "structure": {"cell": {"a": 13.256, "b": 6.418, "c": 17.012, "beta": 103.19}, "sites": [["Hg", "4i", 0.1529, 0, 0.4579], ["C", "4i", 0.135, 0, 0.8563], ["C", "4i", 0.1457, 0, 0.9394], ["C", "4i", 0.1985, 0, 0.1228], ["C", "4i", 0.197, 0, 0.2698], ["C", "4i", 0.2205, 0, 0.8216], ["C", "4i", 0.2454, 0, 0.9895], ["C", "4i", 0.2537, 0, 0.2104], ["C", "4i", 0.3185, 0, 0.8728], ["C", "4i", 0.3323, 0, 0.9558], ["C", "4i", 0.3487, 0, 0.3666], ["C", "4i", 0.4044, 0, 0.3065], ["O", "4i", 0.1039, 0, 0.1024], ["N", "4i", 0.2458, 0, 0.3478], ["N", "4i", 0.2656, 0, 0.0734], ["N", "4i", 0.3572, 0, 0.2292], ["H", "4i", 0.0576, 0, 0.8179], ["H", "4i", 0.0781, 0, 0.9647], ["H", "4i", 0.1131, 0, 0.2546], ["H", "4i", 0.2114, 0, 0.7567], ["H", "4i", 0.3413, 0, 0.1031], ["H", "4i", 0.3871, 0, 0.4301], ["H", "4i", 0.4093, 0, 0.9949], ["H", "4i", 0.4884, 0, 0.3219], ["Br", "4i", 0.0284, 0, 0.6208], ["Br", "4i", 0.3098, 0, 0.5729], ["Br", "4i", 0.4381, 0, 0.8291]], "relaxed_in": "r²SCAN+rVV10", "starting_structure": "a measured one from the Crystallography Open Database"}, "ground_state": {"method": "r²SCAN+rVV10", "program": "dft", "energy_above_hull_meV_per_atom": 271, "band_gap_eV": 2.15, "band_gap_with_spin_orbit_eV": 2.17, "magnetic_order": "none"}, "run_times": {"this_property": ["HSE06 single point with band energies (54 atoms, 15 k-points, bands at 7 k-points): 1.9 min on 32 vCPUs (Intel Xeon).", "HSE06 single point with band energies (54 atoms, 9 k-points, bands at 1 k-point): 36 s on 16 vCPUs (Intel Xeon).", "HSE06+SOC single point with band energies (54 atoms, 9 k-points, bands at 1 k-point): 2.2 min on 32 vCPUs (Intel Xeon).", "Together these used 2.3 vCPU-hours."]}}